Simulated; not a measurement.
{"formula": "K3Mg2CdF9", "space_group": "P-3m1", "property": "spin–orbit splittings at the band edges", "method": {"name": "r²SCAN with spin–orbit coupling", "program": "dft", "known_error": "In our tests on 11 semiconductors with no atom heavier than tellurium, r²SCAN's split-off energies were typically 5% under the measured ones (in Carrier and Wei, arXiv:cond-mat/0403409), while its gaps are usually too narrow, and its spin splittings have had only one test against measurement (Sakano et al., arXiv:1205.3005)."}, "notes": ["The bands, and so the gap, were made self-consistent with spin–orbit coupling, with no atom moved.", "The crystal has an inversion, which with time reversal keeps every level twofold, so no band's spins are split.", "The remaining notes are on the crystal's structure and ground state.", "The gap of a halide in r²SCAN is typically 25 to 35% too narrow, by our tests."], "values": {"r²SCAN_gap_without_the_coupling_eV": 6.32, "r²SCAN_gap_with_the_coupling_eV": 6.31, "valence_top_at": "A", "conduction_bottom_at": "Γ", "valence_spin_splitting_meV": 0, "valence_spin_splitting_coefficient_α_eV_Å": 0, "conduction_spin_splitting_meV": 0, "conduction_spin_splitting_coefficient_α_eV_Å": 0}, "structure": {"cell": {"a": 5.796, "c": 7.154}, "sites": [["K", "1a", 0, 0, 0], ["K", "2d", "1/3", "2/3", 0.3319], ["Mg", "2d", "1/3", "2/3", 0.8468], ["Cd", "1b", 0, 0, 0.5], ["F", "3e", 0.5, 0, 0], ["F", "6i", 0.1754, 0.8246, 0.683]], "relaxed_in": "r²SCAN", "starting_structure": "a calculated one from the Alexandria database"}, "ground_state": {"method": "r²SCAN", "program": "dft", "energy_above_hull_meV_per_atom": 10, "magnetic_order": "none"}, "notes_on_the_results": {"notes": ["Without the coupling, neither edge is a threefold level that lies clear of the other bands, so no split-off energy is given."]}, "run_times": {"this_property": ["r²SCAN+SOC single point with band energies (15 atoms, 4×4×4 k-mesh, with a search for the band edges over many further k-points): 11 s on 16 vCPUs (Intel Xeon)."]}}